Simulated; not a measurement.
{"formula": "InRhF6", "space_group": "R-3", "property": "lattice thermal conductivity", "of": {"temperature_K": 300}, "method": {"name": "the phonons' Boltzmann equation with three-phonon, four-phonon and isotope scattering, and wave-like tunnelling between branches, on forces from r²SCAN", "program": "The DFT code, phono3py 4.13 and FourPhonon 1.3, with our own scripts for the force constants", "known_error": "In our test of r²SCAN near 300 K on 44 crystals that are bonded in three dimensions, it lay typically 13% above single crystals' measured values and 50% above polycrystals', and one in ten was off by a factor of 2."}, "notes": ["The crystal is taken as perfectly ordered, and any mixing of its elements on one kind of site, as in a solid solution, would usually lower the conductivity, and greatly if their masses differ widely.", "The conductivity is a mean over directions, for the perfect lattice as it is at 0 K, whether or not that survives to this temperature.", "The force constants were fitted to the forces in 170 randomly displaced supercells, with Born charges found by perturbation theory with r²SCAN.", "The strongest bonds set the cubic forces' share, which says little of a loosely held atom.", "The carriers' medians are weighted by the heat that each mode carries, and that of the free path needn't be the product of the other two. These medians follow whichever modes still carry the heat, so more scattering can raise them.", "Branches are counted from the lowest at each wavevector.", "The phonons' mesh has 1,089 wavevectors, and a listed mode's share of the heat is that of all its equivalent wavevectors together. The modes nearest Γ also stand for the longer waves that the mesh misses, so their shares, and those of the lowest frequencies, depend on the mesh.", "Tunnelling between branches is in the conductivity, and is left out of the shares of the heat and of the medians.", "Wavevectors q are in the reciprocal axes of the conventional cell.", "The remaining notes are on the crystal's structure and ground state.", "In our tests on compounds of Rh, Ir, Pd, Pt or Au with oxygen or a halogen, the gap in r²SCAN was typically 30 to 50% narrower than HSE06's, which may itself be too wide."], "values": {"conductivity_W_per_m_K": 8.4, "conductivity_by_axis_W_per_m_K": {"a": 7.2, "b": 7.2, "c": 11}, "isotopically_pure_conductivity_W_per_m_K": 8.4, "conductivity_in_100_nm_grains_W_per_m_K": 5.9, "conductivity_by_axis_within_one_100_nm_grain_W_per_m_K": {"a": 5.1, "b": 5.1, "c": 7.4}, "frequency_below_which_heat_is_carried_in_100_nm_grains_cm-1": {"50%": 67, "90%": 151}, "percent_of_heat_by_the_lowest_three_branches_in_100_nm_grains": 84, "lattice_thermal_diffusivity_mm2_per_s": 3.2, "isochoric_heat_capacity_MJ_per_m3_K": 2.61, "heat_carriers": {"median_free_path_nm": 32, "median_speed_km_per_s": 3.0, "median_lifetime_ps": 10, "percent_of_heat_capacity_that_carries_half_the_heat": 1.9}, "frequency_below_which_heat_is_carried_cm-1": {"50%": 57, "90%": 129}, "percent_of_heat_by_frequency_cm-1": {"0 to 20": 9, "20 to 40": 21, "40 to 60": 24, "60 to 80": 21, "80 to 100": 12, "100 to 120": 2, "120 to 140": 2, "140 to 160": 3, "160 to 180": 1, "over 180": 4}, "percent_of_heat_by_branch": {"1": 35, "2": 34, "3": 20, "4": 1, "5": 1, "6": 3, "7 to 24": 7}, "modes_that_carry_the_most_heat": [{"branch": 2, "at": "q = (1/11, 0, 0)", "equivalent_wavevectors": 6, "frequency_cm-1": 18, "speed_km_per_s": 3.9, "lifetime_ps": 72, "percent_of_heat": 4.9}, {"branch": 1, "at": "q = (1/11, 0, 0)", "equivalent_wavevectors": 6, "frequency_cm-1": 16, "speed_km_per_s": 3.4, "lifetime_ps": 68, "percent_of_heat": 3.5}, {"branch": 3, "at": "q = (1/11, 0, 0)", "equivalent_wavevectors": 6, "frequency_cm-1": 27, "speed_km_per_s": 4.7, "lifetime_ps": 31, "percent_of_heat": 3.1}, {"branch": 2, "at": "q = (0, 1/11, 1/3)", "equivalent_wavevectors": 6, "frequency_cm-1": 22, "speed_km_per_s": 3.0, "lifetime_ps": 54, "percent_of_heat": 2.1}, {"branch": 2, "at": "q = (2/11, 0, 0)", "equivalent_wavevectors": 6, "frequency_cm-1": 35, "speed_km_per_s": 4.0, "lifetime_ps": 23, "percent_of_heat": 1.2}, {"branch": 1, "at": "q = (0, 1/11, 1/3)", "equivalent_wavevectors": 6, "frequency_cm-1": 20, "speed_km_per_s": 2.4, "lifetime_ps": 50, "percent_of_heat": 1.2}, {"branch": 3, "at": "q = (1/11, 0, 1/3)", "equivalent_wavevectors": 6, "frequency_cm-1": 44, "speed_km_per_s": 4.2, "lifetime_ps": 15, "percent_of_heat": 1.2}, {"branch": 3, "at": "q = (0, 0, 1/3)", "equivalent_wavevectors": 2, "frequency_cm-1": 33, "speed_km_per_s": 4.1, "lifetime_ps": 32, "percent_of_heat": 1.1}], "heat_capacity_weighted_anharmonic_linewidth_percent_of_frequency": 2.8, "cubic_forces_at_classical_thermal_displacements_percent_of_harmonic": 18, "four_phonon_percent_of_heat_carrying_phonons_scattering": 10, "tunnelling_percent_of_conductivity": 4}, "structure": {"cell": {"a": 5.056, "c": 14.168}, "sites": [["In", "3a", 0, 0, 0], ["Rh", "3b", 0, 0, 0.5], ["F", "18f", 0.0122, 0.3526, 0.2483]], "relaxed_in": "r²SCAN", "starting_structure": "a calculated one, made by putting other elements into a structure from the Materials Project or the Crystallography Open Database and relaxing it with the learned potential PET-OMat"}, "ground_state": {"method": "r²SCAN", "program": "dft", "energy_above_hull_meV_per_atom": 19, "magnetic_order": "none"}, "notes_on_the_results": {"notes": ["The conductivity would be 12% higher without four-phonon scattering, and unchanged in the relaxation-time approximation.", "Our own correction for the longest sound waves, which phono3py's mesh samples poorly, gives 9% of the conductivity.", "The grains' walls are taken to scatter every phonon. The conductivity in grains includes 0.30 W/(m K) of tunnelling, which was calculated again with the walls' scattering added to the modes' widths. The values by axis within one grain include tunnelling.", "Tunnelling isn't calculated again for the mean values without four-phonon scattering and with one isotope of each element, but is held at 0.30 W/(m K).", "By the fitted force constants, the lowest optical mode at Γ is 143 cm⁻¹, with 100% of its kinetic energy on F; and the lowest mode of the waves that double the cell, at q = (0, 1/2, 1), is 64 cm⁻¹, moving the atoms mostly perpendicular to c, with 38% of its kinetic energy on In, 33% on Rh and 28% on F. A mode can be low because its atoms are heavy, so these shares needn't show which atom is held most loosely.", "A separate calculation of its harmonic spectrum, by frozen waves, found no imaginary mode at its own wavevectors."]}, "run_times": {"this_property": ["Drawing of randomly displaced supercells: 2 s on 4 vCPUs (AMD EPYC).", "r²SCAN single point, 174 runs: from 6 s (24 atoms, 9 k-points) to 27 s (40 atoms, 12 k-points) on 4 vCPUs (AMD EPYC), summing to 41 min.", "r²SCAN DFPT permittivity and Born charges with their ground state (8 atoms, 162 k-points, further k-points of its own for the field's response): 10 s on 16 vCPUs (AMD EPYC).", "phono3py and FourPhonon, phonon Boltzmann transport with three-phonon scattering and randomly sampled four-phonon processes, after a fit of force constants to given forces (8 atoms, 1,089 three-phonon q-points): 5.2 min on 16 vCPUs (AMD EPYC).", "Together these used 4.2 vCPU-hours."]}}